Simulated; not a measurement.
{"formula": "CsEuSiS4", "space_group": "P2_12_12_1", "property": "magnetic ground state among collinear orders", "method": {"name": "r²SCAN+rVV10", "program": "dft", "known_error": "On compounds whose moments are Eu's in our tests, it told rightly whether a magnet has a net moment or is an antiferromagnet in 40 of 65, gave a net moment to 25 of the 51 antiferromagnets, and gave moments to all 6 that have no magnetic order. Its competing phases and elements may have used one too. Put on one zero, their energies agreed within 0.13 meV per atom in nine of ten, but about one magnetic run in fifty ended in another state."}, "notes": ["The moments are spins alone, and a site's is that within a sphere whose radius is about 0.4 of its atom's shortest bond.", "A label such as S1 counts that element's sites, in the structure's order.", "r²SCAN puts Eu's filled 4f levels too high, which narrows the gap of a compound of divalent Eu or closes it, and its volume can be 5% too small. It also binds trivalent Eu too weakly, by about 0.6 eV for each Eu atom beyond its usual error, in our test against measurement.", "Beside the open 4f shell of trivalent Ce, Eu or Yb, the gap in r²SCAN+rVV10 usually opens at the 4f levels, and was 4 to 8 times too narrow in our tests on five oxides."], "caution": "Some of these results are doubtful; see the notes after them.", "structure": {"cell": {"a": 6.466, "b": 6.761, "c": 17.56}, "sites": [["Cs", "4a", -0.0094, 0.0098, 0.0324], ["Eu", "4a", 0.2118, 0.529, 0.7254], ["Si", "4a", 0.2152, 0.0192, 0.3357], ["S", "4a", 0.0432, 0.5169, 0.0915], ["S", "4a", 0.0674, 0.7514, 0.8569], ["S", "4a", 0.1116, 0.2467, 0.8468], ["S", "4a", 0.113, 0.0689, 0.2223]], "relaxed_in": "r²SCAN+rVV10", "starting_structure": "a measured one from the Crystallography Open Database"}, "values": {"magnetic_order": "ferromagnetic", "kind_of_order_is_decided_in_this_method": false, "net_moment_μB_per_formula_unit": 6.0, "magnetisation_T": 0.36, "site_moments_μB": {"Eu": 6.34, "S1": -0.05, "S2": -0.06, "S3": -0.07, "S4": -0.07}, "list_of_orders": [{"order": "parallel spins", "energy_meV_per_magnetic_atom": 0}, {"order": "spins opposed in none of the Eu–Eu pairs at 4.44 Å and half at 8.80 Å", "energy_meV_per_magnetic_atom": 0.1}, {"order": "spins opposed in none of the Eu–Eu pairs at 4.44 Å and all at 8.80 Å", "energy_meV_per_magnetic_atom": 0.1}, {"order": "spins opposed in half of the Eu–Eu pairs at 4.44 Å and none at 8.80 Å", "energy_meV_per_magnetic_atom": 3.1}, {"order": "spins opposed in all of the Eu–Eu pairs at 4.44 Å and none at 8.80 Å", "energy_meV_per_magnetic_atom": 7.1}]}, "ground_state": {"method": "r²SCAN+rVV10", "program": "dft", "energy_above_hull_meV_per_atom": 0}, "notes_on_the_results": {"notes": ["By their coarse meshes of k-points, the list's energies can be several meV off.", "Learned potentials relaxed some other structures of this formula and put them higher, and DFT didn't calculate them, so one may still be lower.", "Its Eu has a moment of about 6 μB, which marks it as trivalent, or nearly so. The real trivalent ion has no moment in its ground state, since its orbital moment, which is left out here, cancels its spin. r²SCAN+rVV10 also puts its one empty majority-spin 4f level at or just above the Fermi level, which closes any real gap or makes it far too narrow.", "The magnetic order is undecided, since the lowest states are too close to rank with confidence. One of them has opposed spins and no net moment, and the values are for another.", "This is the lowest state found from 16 collinear starts. The list's distances and energies, per Eu, are from rougher runs with fewer k-points, on the structure relaxed from parallel spins. The list leaves out further states, from +3.1 up."]}}